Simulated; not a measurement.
{"material": "amorphous SiO₂/largely crystalline HfO₂ with an oxide layer of 50% Sm and 50% Ti", "family": "dipole layers between amorphous silica and largely crystalline hafnia", "design": {"dopant": "Ti", "codopant": "Sm", "share": 50}, "added_cations_1e14_per_cm2": {"Sm": 3.63, "Ti": 3.63}, "method": "Learned potentials made this structure. NEP89 quenched the two films, and PET-MAD relaxed them, and then, with every mass set to 25 u, melted the middle of the stack at 5000 K, held it at 3200 K for 4.5 ps, cooled it to 1400 K in 9 ps and then to 100 K, and relaxed it. r²SCAN in our DFT code at 500 eV (PAW, Γ point, dipole correction) then relaxed it for up to 12 steps, towards 0.12 eV/Å. Atoms tagged 0 stayed where the potentials put them, and those tagged 2 moved as one body. The undoped stacks' and crystalline oxides' values were calculated beforehand in our DFT code, with the same PAW files. A threshold shift is the vacuum step of a blank, which is the same stack with a layer of HfO₂, less this stack's. The learned potential is poor for open 4f shells, so it melted Y in place of Sm, and only the DFT relaxation tells the two apart. There Sm is trivalent, with its 4f electrons held in the core, so their levels are left out of the gap.", "check_against_measurements": "This method missed its check: for six elements, differences between mean shifts were 0.32 V off, where 0.25 was allowed and predicting no change gives 0.44. That supports a large change's direction, and not its size. The other quantities are unchecked. No measured shift was compared for Sm. Measured with Ti alone, in other stacks: about +0.25 V for 1 nm of its oxide (Maeng et al., Applied Physics Letters 96, 082905, 2010).", "limits": "There is no silicon channel, gate metal or fixed charge, and the layer was put at the interface by hand. The potentials have no explicit long-range electrostatics. PET-MAD's energies favour large dipoles more than r²SCAN's do, so it probably exaggerates differences between layers. The slab's free faces can set its gap. The melt's height is fixed by an assumed volume for each oxide, which the added thickness mostly repeats.", "note": "This is one small glass. Its step scatters from glass to glass by 0.6 to 1.2 V, depending on the layer, so only the mean of many is a prediction. A state's shares are as our DFT code divides it among the atoms, and another division would give other shares.", "caution": "Some of these results are doubtful; see the notes after them.", "zero_of_the_shifts": "The blank only adds HfO₂ to HfO₂, which should shift nothing, yet its vacuum step lies 0.26 ± 0.05 V from that of the stack with no layer, for an unknown cause. So the zero of these shifts is unsure by about that much, and those from the blank were mostly more negative than the measured ones. This layer's mean shift is negative from the blank and positive from the stack with no layer, so the calculation doesn't show which way it moves a threshold.", "threshold_shift_of_all_cells_V": {"mean": -0.202, "standard_error": 0.065, "cells": 126, "mean_from_the_stack_with_no_layer": 0.062}, "r2SCAN": {"vacuum_step_hafnia_less_silica_eV": -0.957, "slab_gap_eV": 3.623, "highest_filled_state_shares": {"Si": 0.0, "O": 0.95, "Hf": 0.03, "Ti": 0.01, "Sm": 0.01}, "lowest_empty_state_shares": {"Si": 0.01, "O": 0.21, "Hf": 0.02, "Ti": 0.76, "Sm": 0.01}, "threshold_shift_V": -0.462, "largest_force_left_eV_per_angstrom": 0.062, "dopants": {"Sm": {"effective_coordination_number": 5.28, "oxygen_bond_angstrom": 2.313, "share_of_its_oxygens_on_Si": 0.33, "share_of_its_oxygens_on_Hf": 0.48}, "Ti": {"effective_coordination_number": 3.98, "oxygen_bond_angstrom": 1.838, "share_of_its_oxygens_on_Si": 0.31, "share_of_its_oxygens_on_Hf": 0.38}}, "Si_O_Si_bridges": 44, "oxygens_on_one_Si": 8, "O_O_bonds": 0}, "structure_from_the_learned_potentials": {"cell_angstrom": [10.5, 10.5, 29.0], "elements": "Si O O Si Si Si Si O O Si Si O Si O O O O O O Si O O Si O O O O Si O Si O Si O O O O O O Si O O O Si O Si O Si Si O Si O Si Si O O Si O O O O O O O Si O Si O O O O O O O O O Hf Hf Hf O O O Hf O Hf O Hf O Hf Hf Hf O O O Hf O O Hf Hf O O Hf Hf O O O Hf O O Hf O O Hf O O O O O Hf Hf O O Hf O O Hf O O Hf Hf O O O O O O O O O O O Hf O O O O O Ti O Ti O O O O Ti Ti O Sm O O O O Sm Sm O Sm O", "tags": "0001100000110101011101100110010111110111010011111000110111100100101010101212122222122221221121121121212111221112112121221122122221112112112111221111111111111111111111", "positions_angstrom": [[0.76, 0.581, 5.821], [4.452, 4.374, 7.987], [8.65, 3.185, 6.71], [4.964, 4.569, 11.403], [9.994, 4.316, 10.464], [4.683, 7.5, 6.521], [5.706, 1.906, 5.914], [0.191, 9.733, 6.528], [2.17, 0.05, 5.169], [8.631, 1.666, 6.121], [6.777, 7.046, 10.79], [5.594, 5.931, 10.793], [9.533, 9.768, 7.67], [0.349, 1.909, 13.17], [4.379, 6.017, 5.908], [0.597, 3.204, 10.825], [1.183, 1.844, 6.746], [2.665, 2.01, 11.945], [8.721, 4.023, 11.463], [10.117, 0.501, 13.373], [5.341, 3.475, 5.649], [5.554, 10.054, 9.298], [7.41, 3.406, 12.299], [3.704, 10.429, 7.424], [3.813, 7.754, 7.877], [6.096, 3.413, 11.373], [0.024, 5.796, 10.971], [9.352, 4.511, 7.314], [2.787, 3.875, 6.01], [3.362, 6.3, 13.221], [4.206, 8.718, 5.53], [1.304, 2.835, 12.269], [10.054, 9.912, 9.218], [4.69, 10.438, 18.088], [1.623, 10.498, 10.677], [4.164, 10.35, 11.563], [7.197, 1.58, 5.371], [7.217, 7.015, 9.226], [3.271, 4.279, 9.077], [3.929, 8.115, 10.299], [8.646, 0.603, 7.364], [3.824, 3.878, 10.501], [1.56, 3.396, 6.958], [2.054, 3.38, 8.503], [3.037, 7.362, 9.208], [4.264, 4.988, 12.791], [1.036, 7.104, 11.051], [3.003, 0.819, 10.928], [1.505, 7.726, 9.586], [7.62, 7.162, 7.669], [9.89, 1.242, 5.128], [4.726, 0.668, 8.454], [4.954, 9.298, 10.626], [7.41, 5.136, 16.779], [8.622, 8.436, 7.666], [0.12, 9.846, 10.743], [7.891, 6.896, 11.878], [3.712, 1.344, 9.541], [3.436, 4.679, 18.028], [9.582, 4.357, 8.91], [0.354, 4.46, 6.679], [0.126, 8.37, 11.457], [4.675, 0.869, 5.194], [4.265, 4.461, 6.363], [9.674, 0.113, 11.837], [3.661, 10.243, 5.799], [2.794, 5.785, 9.269], [8.454, 5.859, 7.085], [4.376, 7.511, 13.557], [5.608, 1.663, 7.531], [9.056, 0.707, 14.612], [6.298, 7.531, 6.782], [4.982, 5.206, 20.142], [6.559, 1.554, 23.87], [1.082, 2.635, 15.894], [5.121, 1.553, 22.344], [6.271, 1.304, 18.272], [10.376, 5.048, 22.34], [6.233, 10.302, 22.057], [9.004, 5.047, 23.808], [3.707, 6.808, 21.864], [10.371, 1.553, 22.341], [9.808, 3.191, 18.093], [5.118, 8.554, 22.35], [3.705, 10.306, 21.861], [7.706, 10.302, 23.442], [8.965, 3.293, 21.856], [3.366, 6.526, 19.814], [7.709, 6.801, 23.442], [7.709, 3.298, 23.44], [7.546, 4.806, 19.516], [0.22, 7.005, 13.985], [3.747, 8.558, 23.822], [5.814, 5.205, 18.129], [9.664, 4.328, 14.814], [8.959, 6.803, 21.857], [5.711, 8.647, 18.304], [9.019, 10.434, 19.712], [1.307, 8.553, 23.869], [9.652, 6.745, 18.071], [2.456, 6.803, 23.446], [8.831, 3.256, 19.782], [6.242, 3.301, 22.049], [10.108, 1.559, 20.3], [10.127, 10.311, 18.043], [3.826, 3.322, 19.699], [0.992, 3.301, 22.049], [6.564, 5.049, 23.87], [3.381, 0.082, 19.708], [7.066, 7.072, 18.592], [10.06, 5.027, 20.212], [2.458, 3.301, 23.443], [6.222, 10.451, 14.347], [2.542, 1.874, 19.264], [0.985, 6.803, 22.056], [4.692, 8.544, 20.154], [0.983, 10.304, 22.055], [8.685, 6.521, 19.779], [2.454, 10.304, 23.446], [8.999, 8.553, 23.812], [4.457, 6.979, 18.044], [8.106, 7.149, 16.601], [3.749, 1.553, 23.818], [3.714, 3.299, 21.86], [3.008, 6.193, 16.568], [6.234, 6.804, 22.058], [1.312, 5.05, 23.869], [10.37, 8.554, 22.342], [5.125, 5.05, 22.345], [6.188, 8.534, 11.336], [7.672, 1.653, 19.623], [9.807, 8.491, 20.064], [8.955, 10.304, 21.855], [2.406, 4.801, 20.281], [4.937, 1.541, 20.234], [6.559, 8.552, 23.872], [7.214, 9.845, 18.898], [7.166, 4.604, 13.372], [1.306, 1.556, 23.87], [5.515, 3.188, 18.299], [0.596, 8.38, 18.087], [5.012, 5.42, 16.036], [3.753, 5.052, 23.814], [8.999, 1.548, 23.815], [1.882, 8.084, 16.374], [2.007, 9.302, 19.192], [0.606, 8.34, 14.981], [7.671, 6.725, 14.703], [0.899, 4.167, 15.002], [1.773, 6.737, 18.611], [7.515, 1.331, 16.702], [9.723, 8.403, 16.192], [6.5, 8.368, 16.393], [6.487, 4.702, 15.173], [7.177, 1.339, 14.705], [6.225, 2.966, 15.165], [9.14, 5.787, 13.21], [1.236, 5.269, 16.522], [2.667, 5.879, 14.618], [7.624, 1.998, 12.971], [0.636, 9.898, 14.006], [9.877, 1.55, 16.625], [6.247, 8.324, 13.983], [1.457, 4.151, 13.146], [1.056, 4.514, 18.512], [2.271, 6.738, 12.039]]}, "structure_after_r2SCAN": {"cell_angstrom": [10.5, 10.5, 29.0], "elements": "Si O O Si Si Si Si O O Si Si O Si O O O O O O Si O O Si O O O O Si O Si O Si O O O O O O Si O O O Si O Si O Si Si O Si O Si Si O O Si O O O O O O O Si O Si O O O O O O O O O Hf Hf Hf O O O Hf O Hf O Hf O Hf Hf Hf O O O Hf O O Hf Hf O O Hf Hf O O O Hf O O Hf O O Hf O O O O O Hf Hf O O Hf O O Hf O O Hf Hf O O O O O O O O O O O Hf O O O O O Ti O Ti O O O O Ti Ti O Sm O O O O Sm Sm O Sm O", "tags": "0001100000110101011101100110010111110111010011111000110111100100101010101212122222122221221121121121212111221112112121221122122221112112112111221111111111111111111111", "positions_angstrom": [[0.76, 0.581, 5.821], [4.452, 4.374, 7.987], [8.65, 3.185, 6.71], [4.997, 4.588, 11.389], [10.019, 4.326, 10.452], [4.683, 7.5, 6.521], [5.706, 1.906, 5.914], [0.191, 9.733, 6.528], [2.17, 0.05, 5.169], [8.631, 1.666, 6.121], [6.807, 7.059, 10.792], [5.621, 5.947, 10.766], [9.533, 9.768, 7.67], [0.337, 1.967, 13.176], [4.379, 6.017, 5.908], [0.63, 3.224, 10.824], [1.183, 1.844, 6.746], [2.665, 2.008, 11.954], [8.754, 4.045, 11.453], [10.172, 0.517, 13.358], [5.341, 3.475, 5.649], [5.56, 10.054, 9.274], [7.453, 3.446, 12.321], [3.704, 10.429, 7.424], [3.813, 7.754, 7.877], [6.137, 3.448, 11.398], [0.063, 5.812, 10.929], [9.352, 4.511, 7.314], [2.787, 3.875, 6.01], [3.433, 6.348, 13.191], [4.206, 8.718, 5.53], [1.325, 2.867, 12.276], [10.068, 9.909, 9.214], [4.831, 10.469, 18.119], [1.658, 10.484, 10.662], [4.193, 10.364, 11.554], [7.197, 1.58, 5.371], [7.274, 6.996, 9.238], [3.278, 4.273, 9.082], [3.952, 8.119, 10.299], [8.646, 0.603, 7.364], [3.863, 3.874, 10.491], [1.56, 3.396, 6.958], [2.054, 3.38, 8.503], [3.063, 7.356, 9.213], [4.296, 5.013, 12.767], [1.082, 7.113, 11.028], [3.021, 0.826, 10.931], [1.532, 7.741, 9.563], [7.62, 7.162, 7.669], [9.89, 1.242, 5.128], [4.726, 0.668, 8.454], [4.97, 9.311, 10.609], [7.557, 5.198, 16.826], [8.622, 8.436, 7.666], [0.156, 9.841, 10.729], [7.865, 6.943, 11.952], [3.718, 1.355, 9.538], [3.636, 4.73, 18.043], [9.582, 4.357, 8.91], [0.354, 4.46, 6.679], [0.156, 8.365, 11.45], [4.675, 0.869, 5.194], [4.265, 4.461, 6.363], [9.724, 0.111, 11.832], [3.661, 10.243, 5.799], [2.804, 5.782, 9.281], [8.454, 5.859, 7.085], [4.449, 7.574, 13.436], [5.608, 1.663, 7.531], [9.072, 0.646, 14.561], [6.298, 7.531, 6.782], [5.142, 5.251, 20.175], [6.686, 1.581, 23.906], [1.326, 2.715, 15.949], [5.248, 1.58, 22.38], [6.41, 1.328, 18.29], [10.504, 5.076, 22.376], [6.36, 10.329, 22.094], [9.131, 5.074, 23.844], [3.834, 6.836, 21.901], [10.498, 1.58, 22.377], [9.863, 3.169, 18.097], [5.246, 8.581, 22.386], [3.832, 10.333, 21.898], [7.834, 10.328, 23.478], [9.093, 3.32, 21.893], [3.512, 6.568, 19.845], [7.836, 6.828, 23.479], [7.837, 3.325, 23.476], [7.691, 4.843, 19.535], [0.391, 7.1, 14.024], [3.875, 8.585, 23.858], [5.967, 5.24, 18.175], [9.818, 4.293, 14.903], [9.086, 6.83, 21.894], [5.861, 8.682, 18.339], [9.162, 10.467, 19.753], [1.434, 8.58, 23.905], [9.791, 6.803, 18.097], [2.584, 6.83, 23.483], [8.947, 3.283, 19.817], [6.369, 3.328, 22.085], [10.244, 1.595, 20.332], [10.267, 10.319, 18.091], [4.005, 3.358, 19.74], [1.12, 3.328, 22.085], [6.692, 5.076, 23.906], [3.532, 0.124, 19.736], [7.215, 7.119, 18.647], [10.197, 5.043, 20.24], [2.585, 3.328, 23.48], [6.236, 10.518, 14.36], [2.703, 1.938, 19.269], [1.113, 6.83, 22.092], [4.83, 8.579, 20.186], [1.111, 10.331, 22.092], [8.844, 6.547, 19.811], [2.581, 10.331, 23.482], [9.127, 8.58, 23.849], [4.606, 7.028, 18.063], [8.25, 7.222, 16.646], [3.876, 1.58, 23.855], [3.842, 3.326, 21.897], [3.17, 6.258, 16.591], [6.361, 6.831, 22.095], [1.44, 5.077, 23.906], [10.498, 8.581, 22.378], [5.252, 5.077, 22.382], [6.234, 8.568, 11.273], [7.802, 1.678, 19.648], [9.965, 8.516, 20.112], [9.083, 10.331, 21.892], [2.59, 4.832, 20.318], [5.08, 1.568, 20.272], [6.687, 8.579, 23.908], [7.359, 9.884, 18.93], [7.254, 4.642, 13.399], [1.434, 1.583, 23.907], [5.69, 3.222, 18.344], [0.747, 8.407, 18.131], [5.158, 5.494, 16.027], [3.88, 5.079, 23.85], [9.126, 1.575, 23.851], [2.042, 8.153, 16.412], [2.155, 9.356, 19.228], [0.772, 8.432, 15.022], [7.853, 6.74, 14.76], [1.073, 4.221, 15.044], [1.931, 6.773, 18.638], [7.608, 1.326, 16.694], [9.879, 8.475, 16.212], [6.65, 8.411, 16.43], [6.64, 4.757, 15.226], [7.229, 1.372, 14.724], [6.347, 3.022, 15.219], [9.309, 5.791, 13.225], [1.395, 5.35, 16.528], [2.801, 5.961, 14.624], [7.684, 2.039, 12.984], [0.756, 9.99, 14.012], [10.032, 1.542, 16.579], [6.407, 8.343, 13.894], [1.498, 4.197, 13.135], [1.233, 4.417, 18.506], [2.311, 6.738, 12.012]]}, "notes_on_the_results": {"known_limit": "Where our DFT code holds a lanthanide's 4f shell in the core, it uses pslibrary's PAW files with an added f projector. That projector was set by agreement with VASP, so a repeat in VASP isn't wholly independent. "}, "run_times": ["melt and quench of 2 cells with the learned potential PET-MAD, 64 runs (166 atoms): 2,433 to 7,972 s each on 4 vCPUs (AMD EPYC, Intel Xeon).", "r²SCAN relaxation in our DFT code, 128 runs (166 atoms): 126 to 1,040 s each on 16 vCPUs (AMD EPYC, Intel Xeon).", "HSE06 single point in our DFT code, 4 runs (166 atoms): 474 to 921 s each on 16 vCPUs (AMD EPYC)."]}